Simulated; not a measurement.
{"formula": "BiI2Br", "space_group": "C2/m", "property": "effective masses", "method": {"name": "r²SCAN+rVV10 without spin–orbit coupling or phonons, as the bare bands' conductivity masses, averaged over each edge's carriers at 300 K", "program": "The DFT code and BoltzTraP2 26.3.1", "known_error": "Without spin–orbit coupling, masses in compounds of Tl, Pb, Bi, Po or At can be far off, and in our tests on two lead chalcogenides were about four times the measured ones or more."}, "notes": ["The layers lie in the ab plane.", "A carrier's mass is the harmonic mean over directions.", "The distance to the next band is the least at one k-point, among the states within 0.1 eV of the edge.", "Spin–orbit coupling on its heavy atoms can change the masses markedly.", "Coordinates of k are in the reciprocal axes of the conventional cell.", "The remaining notes are on the crystal's structure and ground state.", "Without spin–orbit coupling, the gap in r²SCAN+rVV10 of a compound of Pb, Bi or Po can be far wider than the real one, as it is in PbTe and Bi₂Te₃.", "With spin–orbit coupling a gap in r²SCAN+rVV10 is usually too narrow, so it needn't be nearer the real one than the gap without."], "values": {"electron_mass_mₑ": 0.6, "electron_masses_by_direction_mₑ": {"along b": 0.29, "at 14° from [101]": 0.85, "at 16° from [10−1]": 2.5}, "electron_mass_within_layers_mₑ": 0.46, "electron_density_of_states_mass_mₑ": 0.77, "effective_density_of_conduction_states_at_300_K_per_cm3": 1.7e+19, "conduction_bottom_at": "zone-boundary point k = (0, 0, 0.5)", "distance_to_the_next_conduction_band_eV": 0.19, "hole_mass_mₑ": 0.95, "hole_masses_by_direction_mₑ": {"at 14° from [10−1]": 0.56, "at 13° from [101]": 1.2, "along b": 1.9}, "hole_mass_within_layers_mₑ": 1.1, "hole_density_of_states_mass_mₑ": 1.7, "effective_density_of_valence_states_at_300_K_per_cm3": 5.5e+19, "valence_top_at": "near k = (0.23, 0.01, 0.14)", "distance_to_the_next_valence_band_eV": 0.11}, "structure": {"cell": {"a": 7.486, "b": 12.692, "c": 7.314, "beta": 109.47}, "sites": [["Bi", "4g", 0, 0.1646, 0], ["I", "8j", 0.2513, 0.1653, 0.7403], ["Br", "4i", 0.2279, 0, 0.2448]], "relaxed_in": "r²SCAN+rVV10", "starting_structure": "a guess, made by putting other elements into another crystal's structure, and relaxing or resizing it with learned potentials"}, "ground_state": {"method": "r²SCAN+rVV10", "program": "dft", "energy_above_hull_meV_per_atom": 8, "magnetic_order": "none"}, "run_times": {"this_property": ["r²SCAN+rVV10 single point with band energies, 6 runs (8 atoms, 30 k-points): from 6 s (bands at 55 k-points) to 21 s (bands at 320 k-points) on 16 vCPUs, summing to 88 s.", "r²SCAN+rVV10 single point with band energies (8 atoms, 30 k-points, bands at 1 k-point): 10 s on 4 vCPUs (Intel Xeon).", "BoltzTraP2, band interpolation and Boltzmann transport (8 atoms, 5 bands, 676 irreducible k-points): 33 s on 4 vCPUs (AMD EPYC).", "Together these used 26 vCPU-minutes."]}}